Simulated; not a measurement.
{"formula": "Mn2Cu3Ge", "space_group": "P6_3/mmc", "property": "Bader charges", "method": {"name": "r²SCAN, with Bader's analysis of the density", "program": "our DFT code", "known_error": "In our tests on over 100 crystals, our DFT code's and VASP's mean charges of an element differed by 0.01 e in the median, and by about 0.3 e at most, in perchlorates, where our DFT code's match a calculation with all the electrons."}, "notes": ["A Bader charge is not an oxidation state: in a salt it's usually smaller, and in an alloy it also counts how the atoms share the space.", "Our own script averages the atoms' charges, and gives any maximum of the density on a bond between two like atoms of a non-metal or metalloid to those atoms.", "Electrons between the atoms, as in an electride, count as an atom's unless the density has a maximum there.", "The remaining notes are on the crystal's structure and ground state.", "r²SCAN can give a metal moments that are too large, or that the real one lacks, and can choose the wrong order.", "r²SCAN's large moments on Mn made several metals' volumes over 5% too large in our tests."], "caution": "The crystal's structure or ground state is in some doubt; see the notes after the results.", "structure": {"cell": {"a": 4.882, "c": 7.794}, "sites": [["Mn", "4f", "1/3", "2/3", 0.0624], ["Cu", "6h", 0.8286, 0.6572, 0.25], ["Ge", "2a", 0, 0, 0]], "relaxed_in": "r²SCAN", "starting_structure": "a calculated one from the Materials Cloud three-dimensional crystals database, as copied in the data set Massive Atomic Diversity"}, "values": {"mean_charges_e": {"Mn": 0.71, "Cu": -0.32, "Ge": -0.47}, "mean_basin_volumes_Å3": {"Mn": 12.7, "Cu": 12.9, "Ge": 16.2}}, "ground_state": {"method": "r²SCAN", "program": "our DFT code", "energy_above_hull_meV_per_atom": 0, "magnetic_order": "antiferromagnetic"}, "notes_on_the_results": {"notes": ["The remaining notes are on the crystal's structure and ground state.", "In its magnetic order, a distortion strains the crystal by up to 0.7% and shifts atoms by up to 0.03 Å, which is averaged out in the structure that is given."]}, "run_times": {"this_property": ["Our DFT code, r²SCAN single point with Bader charges (24 atoms, 280 k-points, spin-polarised): 55 s on 16 vCPUs (AMD EPYC)."]}}